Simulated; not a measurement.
{"material": "amorphous Hf₀.₅Ti₀.₅O₁.₄₅N₀.₃₆ on GaN", "family": "amorphous insulators on GaN and silicon carbide", "design": {"channel": "GaN", "host": "Hf", "guest": "Ti", "share": 0.5, "nitrogen": 0.2}, "what": "one periodic stack of amorphous Hf₀.₅Ti₀.₅O₁.₄₅N₀.₃₆ and GaN(0001), with two interfaces", "formula": "Ga120Hf20Ti20H18N136O65", "method": "Quenched from the melt with the learned potential PET-MAD, and partly relaxed in r²SCAN with the channel's inner planes held. The barriers use this stack's line-up, HSE06 edges for the channel, and dielectric-dependent PBE0 edges for the vibrating glass. The channel is two mirrored halves, whose backs are capped with hydrogen and face each other across a gap.", "check_against_measurements": {"summary": "Barriers for holes were compared with 18 photoemission values from three groups, mostly of simple oxides on GaN. A change of insulator within one group's values was 0.63 eV off, against 1.03 eV for predicting no change, but among the metal oxides alone it was hardly better than predicting no change. Barriers for electrons failed the same check (1.6 eV off, no better than no change), and oxynitrides, the interface's own dipole and the other properties are unchecked.", "properties": {"barrier for holes": {"bar": "missed, with an error in a change of 0.63 eV, where 0.5 was allowed and predicting no change gives 1.03", "least_change_taken_as_resolved": "0.65 eV"}}, "failed": {"barrier for electrons": "an error in a change of 1.63 eV, against a bar of 0.50 and 1.60 for predicting no change"}}, "known_limit": "Against 12 measured cases on GaN and SiC, ten of this method's conduction edges were within about 0.8 eV, as often high as low. MgO's was about 3 eV too low, and that of an oxide of Al and Ti 1.5 eV too high. So a change in the barrier for electrons between insulators was no better than predicting none.", "caveats": ["By our own rule, a cell is partly crystallised if its cations' strongest Bragg peak is over half a perfect crystal's. Glassy ones have 0.15 to 0.4 of it, and some lie between.", "The hybrid's gaps of these glasses can miss those of real films by about 2 eV either way. Silica's is 9.9 eV against a measured 8.9 (Afanas'ev and Stesmans, 2000), and MgO's barriers on GaN are 2.3 eV for holes and 0.1 for electrons, against a measured 1.2 and 2.8 (Supardan and colleagues, 2019)."], "against_photoemission": "This very pair wasn't compared. In the check's HfO₂ on GaN, the barrier for holes is 0.31 eV above the median of 2 series of measurements (whose values span 1.3 eV). In the check's TiO₂ on GaN, the insulator's conduction edge over the channel's valence edge is 0.53 eV above one group's measured value, and the barrier for holes is 0.34 eV above one group's measured value. Nitrogen moves the valence edge, and this design may miss by another amount.", "quench_ps": 13.8, "partly_crystallised": false, "strongest_bragg_peak_of_the_cations": 0.315, "barriers_ev": {"electrons": 0.713, "holes": 0.139}, "r2scan_gap_at_one_k_point_ev": 1.64, "largest_force_left_ev_angstrom": 0.318, "structure_from_learned_potential": {"lattice_angstrom": [[9.567, 5.524, 0.0], [-9.567, 5.524, 0.0], [0.0, 0.0, 46.219]], "sites_fractional": [["Ga", 0.0027, 0.5014, 0.6076], ["Ga", 0.1663, 0.8324, 0.6074], ["Ga", 0.9994, 0.9994, 0.6056], ["Ga", 0.1685, 0.3356, 0.6084], ["Ga", 0.332, 0.6683, 0.6054], ["Ga", 0.3335, 0.1661, 0.6068], ["Ga", 0.4962, 0.5003, 0.6085], ["Ga", 0.6666, 0.8349, 0.6056], ["Ga", 0.4994, 0.9999, 0.6048], ["Ga", 0.6638, 0.3321, 0.6058], ["Ga", 0.8316, 0.6666, 0.6072], ["Ga", 0.8333, 0.1676, 0.6047], ["N", 0.165, 0.6673, 0.5924], ["N", 0.3315, 0.9983, 0.5923], ["N", 0.1667, 0.1675, 0.5938], ["N", 0.3325, 0.5013, 0.593], ["N", 0.5, 0.8338, 0.592], ["N", 0.4984, 0.3337, 0.593], ["N", 0.6657, 0.6666, 0.5935], ["N", 0.8338, 0.0011, 0.5921], ["N", 0.6663, 0.1678, 0.5922], ["N", 0.8336, 0.4999, 0.594], ["N", 0.9987, 0.8314, 0.5931], ["N", 0.0013, 0.3344, 0.5932], ["Ga", 0.1664, 0.6669, 0.5507], ["Ga", 0.3326, 0.9996, 0.5506], ["Ga", 0.167, 0.1673, 0.5512], ["Ga", 0.3333, 0.4999, 0.5511], ["Ga", 0.4999, 0.8332, 0.5502], ["Ga", 0.4995, 0.3335, 0.551], ["Ga", 0.6663, 0.6661, 0.5512], ["Ga", 0.8334, 1.0, 0.5503], ["Ga", 0.6666, 0.167, 0.5502], ["Ga", 0.834, 0.5003, 0.5512], ["Ga", 1.0, 0.8327, 0.5509], ["Ga", 0.0011, 0.3342, 0.551], ["N", 0.0, 0.5, 0.537], ["N", 0.1667, 0.8333, 0.537], ["N", 0.0, 0.0, 0.537], ["N", 0.1667, 0.3333, 0.537], ["N", 0.3333, 0.6667, 0.537], ["N", 0.3333, 0.1667, 0.537], ["N", 0.5, 0.5, 0.537], ["N", 0.6667, 0.8333, 0.537], ["N", 0.5, 0.0, 0.537], ["N", 0.6667, 0.3333, 0.537], ["N", 0.8333, 0.6667, 0.537], ["N", 0.8333, 0.1667, 0.537], ["Ga", 0.0, 0.5, 0.4947], ["Ga", 0.1667, 0.8333, 0.4947], ["Ga", 0.0, 0.0, 0.4947], ["Ga", 0.1667, 0.3333, 0.4947], ["Ga", 0.3333, 0.6667, 0.4947], ["Ga", 0.3333, 0.1667, 0.4947], ["Ga", 0.5, 0.5, 0.4947], ["Ga", 0.6667, 0.8333, 0.4947], ["Ga", 0.5, 0.0, 0.4947], ["Ga", 0.6667, 0.3333, 0.4947], ["Ga", 0.8333, 0.6667, 0.4947], ["Ga", 0.8333, 0.1667, 0.4947], ["N", 0.1667, 0.6667, 0.4808], ["N", 0.3333, 1.0, 0.4808], ["N", 0.1667, 0.1667, 0.4808], ["N", 0.3333, 0.5, 0.4808], ["N", 0.5, 0.8333, 0.4808], ["N", 0.5, 0.3333, 0.4808], ["N", 0.6667, 0.6667, 0.4808], ["N", 0.8333, 1.0, 0.4808], ["N", 0.6667, 0.1667, 0.4808], ["N", 0.8333, 0.5, 0.4808], ["N", 0.0, 0.8333, 0.4808], ["N", 1.0, 0.3333, 0.4808], ["Ga", 0.1667, 0.6667, 0.4385], ["Ga", 0.3333, 1.0, 0.4385], ["Ga", 0.1667, 0.1667, 0.4385], ["Ga", 0.3333, 0.5, 0.4385], ["Ga", 0.5, 0.8333, 0.4385], ["Ga", 0.5, 0.3333, 0.4385], ["Ga", 0.6667, 0.6667, 0.4385], ["Ga", 0.8333, 1.0, 0.4385], ["Ga", 0.6667, 0.1667, 0.4385], ["Ga", 0.8333, 0.5, 0.4385], ["Ga", 0.0, 0.8333, 0.4385], ["Ga", 1.0, 0.3333, 0.4385], ["N", 0.0, 0.5, 0.4246], ["N", 0.1667, 0.8333, 0.4246], ["N", 0.0, 0.0, 0.4246], ["N", 0.1667, 0.3333, 0.4246], ["N", 0.3333, 0.6667, 0.4246], ["N", 0.3333, 0.1667, 0.4246], ["N", 0.5, 0.5, 0.4246], ["N", 0.6667, 0.8333, 0.4246], ["N", 0.5, 0.0, 0.4246], ["N", 0.6667, 0.3333, 0.4246], ["N", 0.8333, 0.6667, 0.4246], ["N", 0.8333, 0.1667, 0.4246], ["Ga", 0.0, 0.5, 0.3823], ["Ga", 0.1667, 0.8333, 0.3823], ["Ga", 0.0, 0.0, 0.3823], ["Ga", 0.1667, 0.3333, 0.3823], ["Ga", 0.3333, 0.6667, 0.3823], ["Ga", 0.3333, 0.1667, 0.3823], ["Ga", 0.5, 0.5, 0.3823], ["Ga", 0.6667, 0.8333, 0.3823], ["Ga", 0.5, 0.0, 0.3823], ["Ga", 0.6667, 0.3333, 0.3823], ["Ga", 0.8333, 0.6667, 0.3823], ["Ga", 0.8333, 0.1667, 0.3823], ["N", 0.1667, 0.6667, 0.3684], ["N", 0.3333, 1.0, 0.3684], ["N", 0.1667, 0.1667, 0.3684], ["N", 0.3333, 0.5, 0.3684], ["N", 0.5, 0.8333, 0.3684], ["N", 0.5, 0.3333, 0.3684], ["N", 0.6667, 0.6667, 0.3684], ["N", 0.8333, 1.0, 0.3684], ["N", 0.6667, 0.1667, 0.3684], ["N", 0.8333, 0.5, 0.3684], ["N", 0.0, 0.8333, 0.3684], ["N", 1.0, 0.3333, 0.3684], ["H", 0.3333, 1.0, 0.3464], ["H", 0.1667, 0.1667, 0.3464], ["H", 0.3333, 0.5, 0.3464], ["H", 0.5, 0.8333, 0.3464], ["H", 0.6667, 0.6667, 0.3464], ["H", 0.6667, 0.1667, 0.3464], ["H", 0.8333, 0.5, 0.3464], ["H", 0.0, 0.8333, 0.3464], ["H", 1.0, 0.3333, 0.3464], ["Ga", 0.9976, 0.5001, 0.9991], ["Ga", 0.1655, 0.8321, 0.0027], ["Ga", 0.9973, 0.9999, 0.0034], ["Ga", 0.1671, 0.3377, 0.0005], ["Ga", 0.3349, 0.6672, 0.9966], ["Ga", 0.3332, 0.166, 0.0017], ["Ga", 0.4951, 0.4984, 0.9997], ["Ga", 0.6649, 0.8363, 0.9997], ["Ga", 0.4959, 0.9975, 0.9993], ["Ga", 0.6678, 0.3365, 0.9994], ["Ga", 0.8303, 0.6634, 0.0032], ["Ga", 0.835, 0.1663, 0.0001], ["N", 0.1672, 0.6648, 0.0127], ["N", 0.3324, 0.9994, 0.0149], ["N", 0.1664, 0.1687, 0.0135], ["N", 0.3332, 0.5027, 0.0142], ["N", 0.4983, 0.8335, 0.0136], ["N", 0.5003, 0.3341, 0.0139], ["N", 0.6628, 0.6672, 0.0127], ["N", 0.83, 0.9994, 0.0151], ["N", 0.6653, 0.1665, 0.0117], ["N", 0.8322, 0.4982, 0.015], ["N", 0.9982, 0.832, 0.0154], ["N", 0.9985, 0.3342, 0.0141], ["Ga", 0.1673, 0.6654, 0.0556], ["Ga", 0.334, 0.0, 0.0568], ["Ga", 0.1672, 0.1678, 0.0564], ["Ga", 0.3336, 0.5011, 0.0559], ["Ga", 0.4992, 0.8328, 0.0557], ["Ga", 0.5008, 0.3341, 0.0562], ["Ga", 0.6654, 0.6669, 0.056], ["Ga", 0.832, 0.9998, 0.0568], ["Ga", 0.6664, 0.1666, 0.0554], ["Ga", 0.8335, 0.499, 0.0567], ["Ga", 0.0001, 0.8331, 0.0573], ["Ga", 0.9998, 0.3336, 0.0561], ["N", 0.0, 0.5, 0.07], ["N", 0.1667, 0.8333, 0.07], ["N", 0.0, 0.0, 0.07], ["N", 0.1667, 0.3333, 0.07], ["N", 0.3333, 0.6667, 0.07], ["N", 0.3333, 0.1667, 0.07], ["N", 0.5, 0.5, 0.07], ["N", 0.6667, 0.8333, 0.07], ["N", 0.5, 0.0, 0.07], ["N", 0.6667, 0.3333, 0.07], ["N", 0.8333, 0.6667, 0.07], ["N", 0.8333, 0.1667, 0.07], ["Ga", 0.0, 0.5, 0.1124], ["Ga", 0.1667, 0.8333, 0.1124], ["Ga", 0.0, 0.0, 0.1124], ["Ga", 0.1667, 0.3333, 0.1124], ["Ga", 0.3333, 0.6667, 0.1124], ["Ga", 0.3333, 0.1667, 0.1124], ["Ga", 0.5, 0.5, 0.1124], ["Ga", 0.6667, 0.8333, 0.1124], ["Ga", 0.5, 0.0, 0.1124], ["Ga", 0.6667, 0.3333, 0.1124], ["Ga", 0.8333, 0.6667, 0.1124], ["Ga", 0.8333, 0.1667, 0.1124], ["N", 0.1667, 0.6667, 0.1262], ["N", 0.3333, 1.0, 0.1262], ["N", 0.1667, 0.1667, 0.1262], ["N", 0.3333, 0.5, 0.1262], ["N", 0.5, 0.8333, 0.1262], ["N", 0.5, 0.3333, 0.1262], ["N", 0.6667, 0.6667, 0.1262], ["N", 0.8333, 1.0, 0.1262], ["N", 0.6667, 0.1667, 0.1262], ["N", 0.8333, 0.5, 0.1262], ["N", 0.0, 0.8333, 0.1262], ["N", 1.0, 0.3333, 0.1262], ["Ga", 0.1667, 0.6667, 0.1686], ["Ga", 0.3333, 1.0, 0.1686], ["Ga", 0.1667, 0.1667, 0.1686], ["Ga", 0.3333, 0.5, 0.1686], ["Ga", 0.5, 0.8333, 0.1686], ["Ga", 0.5, 0.3333, 0.1686], ["Ga", 0.6667, 0.6667, 0.1686], ["Ga", 0.8333, 1.0, 0.1686], ["Ga", 0.6667, 0.1667, 0.1686], ["Ga", 0.8333, 0.5, 0.1686], ["Ga", 0.0, 0.8333, 0.1686], ["Ga", 1.0, 0.3333, 0.1686], ["N", 0.0, 0.5, 0.1824], ["N", 0.1667, 0.8333, 0.1824], ["N", 0.0, 0.0, 0.1824], ["N", 0.1667, 0.3333, 0.1824], ["N", 0.3333, 0.6667, 0.1824], ["N", 0.3333, 0.1667, 0.1824], ["N", 0.5, 0.5, 0.1824], ["N", 0.6667, 0.8333, 0.1824], ["N", 0.5, 0.0, 0.1824], ["N", 0.6667, 0.3333, 0.1824], ["N", 0.8333, 0.6667, 0.1824], ["N", 0.8333, 0.1667, 0.1824], ["Ga", 0.0, 0.5, 0.2248], ["Ga", 0.1667, 0.8333, 0.2248], ["Ga", 0.0, 0.0, 0.2248], ["Ga", 0.1667, 0.3333, 0.2248], ["Ga", 0.3333, 0.6667, 0.2248], ["Ga", 0.3333, 0.1667, 0.2248], ["Ga", 0.5, 0.5, 0.2248], ["Ga", 0.6667, 0.8333, 0.2248], ["Ga", 0.5, 0.0, 0.2248], ["Ga", 0.6667, 0.3333, 0.2248], ["Ga", 0.8333, 0.6667, 0.2248], ["Ga", 0.8333, 0.1667, 0.2248], ["N", 0.1667, 0.6667, 0.2386], ["N", 0.3333, 1.0, 0.2386], ["N", 0.1667, 0.1667, 0.2386], ["N", 0.3333, 0.5, 0.2386], ["N", 0.5, 0.8333, 0.2386], ["N", 0.5, 0.3333, 0.2386], ["N", 0.6667, 0.6667, 0.2386], ["N", 0.8333, 1.0, 0.2386], ["N", 0.6667, 0.1667, 0.2386], ["N", 0.8333, 0.5, 0.2386], ["N", 0.0, 0.8333, 0.2386], ["N", 1.0, 0.3333, 0.2386], ["H", 0.3333, 1.0, 0.2607], ["H", 0.1667, 0.1667, 0.2607], ["H", 0.3333, 0.5, 0.2607], ["H", 0.5, 0.8333, 0.2607], ["H", 0.6667, 0.6667, 0.2607], ["H", 0.6667, 0.1667, 0.2607], ["H", 0.8333, 0.5, 0.2607], ["H", 0.0, 0.8333, 0.2607], ["H", 1.0, 0.3333, 0.2607], ["O", 0.1703, 0.3665, 0.961], ["Hf", 0.4968, 0.8387, 0.9333], ["O", 0.9573, 0.682, 0.9152], ["O", 0.0319, 0.7691, 0.7506], ["N", 0.4919, 0.4868, 0.6485], ["O", 0.3633, 0.8919, 0.9084], ["O", 0.8302, 0.3339, 0.9119], ["O", 0.6721, 0.8726, 0.9591], ["O", 0.6779, 0.9017, 0.8403], ["O", 0.5021, 0.4669, 0.8545], ["O", 0.4952, 0.2901, 0.749], ["N", 0.4253, 0.2055, 0.8039], ["Ti", 0.8404, 0.9963, 0.9381], ["Hf", 0.4943, 0.3325, 0.935], ["Ti", 0.8402, 0.4993, 0.9368], ["N", 0.0034, 0.0168, 0.8652], ["O", 0.3234, 0.3149, 0.9124], ["O", 0.7011, 0.0096, 0.9122], ["Hf", 0.3504, 0.2856, 0.8409], ["Hf", 0.6745, 0.1774, 0.6725], ["O", 0.7473, 0.5526, 0.7085], ["Hf", 0.3648, 0.182, 0.7164], ["N", 0.1746, 0.9754, 0.7003], ["Ti", 0.3332, 0.9953, 0.6654], ["O", 0.8679, 0.1584, 0.9605], ["O", 0.863, 0.857, 0.9176], ["Hf", 0.9986, 0.8371, 0.8842], ["Ti", 0.0203, 0.2293, 0.8406], ["Hf", 0.577, 0.5142, 0.7402], ["N", 0.866, 0.8914, 0.6976], ["Ti", 0.8412, 0.004, 0.6691], ["O", 0.3618, 0.8531, 0.6895], ["Hf", 0.3306, 0.5041, 0.9317], ["O", 0.0484, 0.3721, 0.8181], ["O", 0.5048, 0.6647, 0.9063], ["O", 0.6494, 0.1355, 0.7447], ["O", 0.3163, 0.1273, 0.8645], ["O", 0.155, 0.8554, 0.9623], ["O", 0.3519, 0.1564, 0.9615], ["Ti", 0.74, 0.1667, 0.8911], ["O", 0.465, 0.469, 0.779], ["N", 0.162, 0.8303, 0.6487], ["N", 0.9672, 0.1635, 0.6895], ["N", 0.9093, 0.0143, 0.7504], ["Hf", 0.652, 0.4847, 0.6685], ["O", 0.4659, 0.1545, 0.9143], ["O", 0.4928, 0.3982, 0.7003], ["O", 0.5051, 0.0103, 0.6452], ["N", 0.4918, 0.1238, 0.6956], ["O", 0.0124, 0.6062, 0.804], ["Hf", 0.052, 0.0779, 0.7157], ["Hf", 0.0166, 0.7683, 0.82], ["O", 0.4605, 0.9717, 0.9594], ["Hf", 0.7123, 0.3041, 0.7696], ["O", 0.6649, 0.8636, 0.6451], ["O", 0.6886, 0.7226, 0.7442], ["Hf", 0.6264, 0.6072, 0.8822], ["Ti", 0.3559, 0.2863, 0.7779], ["O", 0.6507, 0.4838, 0.9094], ["O", 0.0322, 0.507, 0.6471], ["O", 0.164, 0.4772, 0.6907], ["Ti", 0.4047, 0.0428, 0.8833], ["Ti", 0.0042, 0.3341, 0.6723], ["O", 0.6627, 0.3292, 0.6471], ["Hf", 0.9045, 0.5762, 0.7353], ["O", 0.9028, 0.8543, 0.8052], ["Ti", 0.7451, 0.8895, 0.7305], ["N", 0.9657, 0.4825, 0.9584], ["Hf", 0.6444, 0.0571, 0.8296], ["Hf", 0.1771, 0.6592, 0.675], ["O", 0.6613, 0.9874, 0.6928], ["Hf", 0.3392, 0.4439, 0.6804], ["Ti", 0.5065, 0.9942, 0.7266], ["O", 0.8248, 0.6577, 0.6487], ["O", 0.7318, 0.2275, 0.8054], ["Ti", 0.5053, 0.8188, 0.6687], ["O", 0.1172, 0.8085, 0.8559], ["O", 0.8474, 0.3317, 0.6896], ["O", 0.4665, 0.4673, 0.9598], ["O", 0.5152, 0.8329, 0.7405], ["N", 0.3501, 0.9832, 0.748], ["O", 0.9243, 0.0895, 0.8135], ["N", 0.3646, 0.6739, 0.9564], ["Ti", 0.1858, 0.8436, 0.7281], ["O", 0.6707, 0.3685, 0.9591], ["O", 0.339, 0.6983, 0.6452], ["Ti", 0.9769, 0.8182, 0.9447], ["O", 0.7359, 0.5022, 0.7628], ["O", 0.2363, 0.2479, 0.6995], ["O", 0.8453, 0.6586, 0.9629], ["O", 0.9656, 0.9673, 0.9639], ["O", 0.4577, 0.9602, 0.8099], ["O", 0.1641, 0.9431, 0.7991], ["Ti", 0.1454, 0.1477, 0.8958], ["Ti", 0.0564, 0.4845, 0.7879], ["N", 0.1606, 0.9891, 0.9131], ["O", 0.9671, 0.9679, 0.6453], ["O", 0.8293, 0.1695, 0.6452], ["O", 0.0033, 0.1569, 0.9156], ["O", 0.2137, 0.6824, 0.725], ["N", 0.5798, 0.1042, 0.8669], ["O", 0.2044, 0.1449, 0.7522], ["O", 0.2022, 0.2338, 0.8056], ["O", 0.1604, 0.4606, 0.9098], ["O", 0.4792, 0.6718, 0.6868], ["Hf", 0.0071, 0.341, 0.9357], ["O", 0.2394, 0.5815, 0.7755], ["Ti", 0.8446, 0.9056, 0.8412], ["Ti", 0.3558, 0.0209, 0.7915], ["Ti", 0.3474, 0.6519, 0.7434], ["O", 0.3819, 0.5195, 0.7295], ["O", 0.1868, 0.2859, 0.8616], ["O", 0.8535, 0.1874, 0.8604], ["Ti", 0.3041, 0.9929, 0.9397], ["Hf", 0.9899, 0.8223, 0.6718], ["N", 0.9206, 0.4196, 0.7573], ["Hf", 0.0366, 0.0422, 0.7858], ["N", 0.8142, 0.7326, 0.8583], ["O", 0.3324, 0.1341, 0.6459], ["O", 0.1718, 0.3453, 0.648], ["O", 0.0232, 0.6836, 0.6967]]}, "structure_after_r2scan": {"lattice_angstrom": [[9.567, 5.524, 0.0], [-9.567, 5.524, 0.0], [0.0, 0.0, 46.219]], "sites_fractional": [["Ga", 0.0057, 0.5018, 0.6083], ["Ga", 0.1667, 0.833, 0.6071], ["Ga", 0.9993, 0.9983, 0.6063], ["Ga", 0.1706, 0.3363, 0.609], ["Ga", 0.3331, 0.6705, 0.6038], ["Ga", 0.3351, 0.1667, 0.6074], ["Ga", 0.499, 0.5028, 0.6096], ["Ga", 0.6665, 0.8336, 0.6057], ["Ga", 0.4996, 0.9993, 0.6051], ["Ga", 0.6653, 0.3329, 0.6052], ["Ga", 0.834, 0.6668, 0.6066], ["Ga", 0.835, 0.1676, 0.605], ["N", 0.1645, 0.6673, 0.592], ["N", 0.3334, 0.9996, 0.5925], ["N", 0.1671, 0.1671, 0.5944], ["N", 0.3345, 0.5021, 0.5934], ["N", 0.503, 0.8357, 0.5914], ["N", 0.4994, 0.3355, 0.5933], ["N", 0.6675, 0.667, 0.5936], ["N", 0.8339, 0.0003, 0.5926], ["N", 0.6672, 0.1674, 0.5926], ["N", 0.8363, 0.4999, 0.594], ["N", 0.9995, 0.8323, 0.5928], ["N", 0.0033, 0.3346, 0.5935], ["Ga", 0.1657, 0.6668, 0.5505], ["Ga", 0.3329, 0.9999, 0.5507], ["Ga", 0.1669, 0.1672, 0.5516], ["Ga", 0.3337, 0.4996, 0.5512], ["Ga", 0.5007, 0.8339, 0.5499], ["Ga", 0.4993, 0.3338, 0.5512], ["Ga", 0.6663, 0.6661, 0.5512], ["Ga", 0.8334, 0.9998, 0.5505], ["Ga", 0.6666, 0.1667, 0.5504], ["Ga", 0.8347, 0.5004, 0.5512], ["Ga", 0.0001, 0.8331, 0.5508], ["Ga", 0.0015, 0.3344, 0.5513], ["N", 0.0, 0.5, 0.537], ["N", 0.1667, 0.8333, 0.537], ["N", 0.0, 0.0, 0.537], ["N", 0.1667, 0.3333, 0.537], ["N", 0.3333, 0.6667, 0.537], ["N", 0.3333, 0.1667, 0.537], ["N", 0.5, 0.5, 0.537], ["N", 0.6667, 0.8333, 0.537], ["N", 0.5, 0.0, 0.537], ["N", 0.6667, 0.3333, 0.537], ["N", 0.8333, 0.6667, 0.537], ["N", 0.8333, 0.1667, 0.537], ["Ga", 0.0, 0.5, 0.4947], ["Ga", 0.1667, 0.8333, 0.4947], ["Ga", 0.0, 0.0, 0.4947], ["Ga", 0.1667, 0.3333, 0.4947], ["Ga", 0.3333, 0.6667, 0.4947], ["Ga", 0.3333, 0.1667, 0.4947], ["Ga", 0.5, 0.5, 0.4947], ["Ga", 0.6667, 0.8333, 0.4947], ["Ga", 0.5, 0.0, 0.4947], ["Ga", 0.6667, 0.3333, 0.4947], ["Ga", 0.8333, 0.6667, 0.4947], ["Ga", 0.8333, 0.1667, 0.4947], ["N", 0.1667, 0.6667, 0.4808], ["N", 0.3333, 1.0, 0.4808], ["N", 0.1667, 0.1667, 0.4808], ["N", 0.3333, 0.5, 0.4808], ["N", 0.5, 0.8333, 0.4808], ["N", 0.5, 0.3333, 0.4808], ["N", 0.6667, 0.6667, 0.4808], ["N", 0.8333, 1.0, 0.4808], ["N", 0.6667, 0.1667, 0.4808], ["N", 0.8333, 0.5, 0.4808], ["N", 0.0, 0.8333, 0.4808], ["N", 1.0, 0.3333, 0.4808], ["Ga", 0.1667, 0.6667, 0.4385], ["Ga", 0.3333, 1.0, 0.4385], ["Ga", 0.1667, 0.1667, 0.4385], ["Ga", 0.3333, 0.5, 0.4385], ["Ga", 0.5, 0.8333, 0.4385], ["Ga", 0.5, 0.3333, 0.4385], ["Ga", 0.6667, 0.6667, 0.4385], ["Ga", 0.8333, 1.0, 0.4385], ["Ga", 0.6667, 0.1667, 0.4385], ["Ga", 0.8333, 0.5, 0.4385], ["Ga", 0.0, 0.8333, 0.4385], ["Ga", 1.0, 0.3333, 0.4385], ["N", 0.0, 0.5, 0.4246], ["N", 0.1667, 0.8333, 0.4246], ["N", 0.0, 0.0, 0.4246], ["N", 0.1667, 0.3333, 0.4246], ["N", 0.3333, 0.6667, 0.4246], ["N", 0.3333, 0.1667, 0.4246], ["N", 0.5, 0.5, 0.4246], ["N", 0.6667, 0.8333, 0.4246], ["N", 0.5, 0.0, 0.4246], ["N", 0.6667, 0.3333, 0.4246], ["N", 0.8333, 0.6667, 0.4246], ["N", 0.8333, 0.1667, 0.4246], ["Ga", 0.0, 0.5, 0.3823], ["Ga", 0.1667, 0.8333, 0.3823], ["Ga", 0.0, 0.0, 0.3823], ["Ga", 0.1667, 0.3333, 0.3823], ["Ga", 0.3333, 0.6667, 0.3823], ["Ga", 0.3333, 0.1667, 0.3823], ["Ga", 0.5, 0.5, 0.3823], ["Ga", 0.6667, 0.8333, 0.3823], ["Ga", 0.5, 0.0, 0.3823], ["Ga", 0.6667, 0.3333, 0.3823], ["Ga", 0.8333, 0.6667, 0.3823], ["Ga", 0.8333, 0.1667, 0.3823], ["N", 0.1667, 0.6667, 0.3684], ["N", 0.3333, 1.0, 0.3684], ["N", 0.1667, 0.1667, 0.3684], ["N", 0.3333, 0.5, 0.3684], ["N", 0.5, 0.8333, 0.3684], ["N", 0.5, 0.3333, 0.3684], ["N", 0.6667, 0.6667, 0.3684], ["N", 0.8333, 1.0, 0.3684], ["N", 0.6667, 0.1667, 0.3684], ["N", 0.8333, 0.5, 0.3684], ["N", 0.0, 0.8333, 0.3684], ["N", 1.0, 0.3333, 0.3684], ["H", 0.3333, 1.0, 0.3464], ["H", 0.1667, 0.1667, 0.3464], ["H", 0.3333, 0.5, 0.3464], ["H", 0.5, 0.8333, 0.3464], ["H", 0.6667, 0.6667, 0.3464], ["H", 0.6667, 0.1667, 0.3464], ["H", 0.8333, 0.5, 0.3464], ["H", 0.0, 0.8333, 0.3464], ["H", 1.0, 0.3333, 0.3464], ["Ga", 0.9972, 0.4972, 0.9989], ["Ga", 0.1652, 0.8317, 0.0027], ["Ga", 0.9967, 0.9973, 0.0028], ["Ga", 0.1669, 0.3355, 0.0006], ["Ga", 0.3344, 0.6663, 0.9973], ["Ga", 0.333, 0.165, 0.0012], ["Ga", 0.495, 0.4969, 0.0006], ["Ga", 0.6646, 0.8349, 0.9996], ["Ga", 0.4955, 0.9964, 0.9991], ["Ga", 0.6682, 0.3356, 0.0003], ["Ga", 0.8329, 0.6637, 0.0022], ["Ga", 0.8358, 0.164, 0.9998], ["N", 0.166, 0.6639, 0.0129], ["N", 0.3329, 0.9992, 0.0149], ["N", 0.166, 0.1664, 0.0134], ["N", 0.3322, 0.5009, 0.0145], ["N", 0.499, 0.8335, 0.0138], ["N", 0.4997, 0.3319, 0.0144], ["N", 0.6645, 0.6664, 0.0127], ["N", 0.8304, 0.9974, 0.0151], ["N", 0.6661, 0.1649, 0.0118], ["N", 0.8331, 0.4981, 0.0152], ["N", 0.9987, 0.8315, 0.0156], ["N", 0.9987, 0.3319, 0.0142], ["Ga", 0.1669, 0.6652, 0.0555], ["Ga", 0.334, 0.0001, 0.0566], ["Ga", 0.167, 0.1674, 0.0561], ["Ga", 0.3331, 0.5008, 0.0561], ["Ga", 0.4994, 0.833, 0.0557], ["Ga", 0.5003, 0.3334, 0.0563], ["Ga", 0.666, 0.667, 0.0557], ["Ga", 0.8322, 0.9996, 0.0566], ["Ga", 0.6665, 0.1661, 0.0552], ["Ga", 0.8338, 0.4994, 0.0566], ["Ga", 0.9999, 0.8329, 0.0571], ["Ga", 0.9998, 0.3334, 0.056], ["N", 0.0, 0.5, 0.07], ["N", 0.1667, 0.8333, 0.07], ["N", 0.0, 0.0, 0.07], ["N", 0.1667, 0.3333, 0.07], ["N", 0.3333, 0.6667, 0.07], ["N", 0.3333, 0.1667, 0.07], ["N", 0.5, 0.5, 0.07], ["N", 0.6667, 0.8333, 0.07], ["N", 0.5, 0.0, 0.07], ["N", 0.6667, 0.3333, 0.07], ["N", 0.8333, 0.6667, 0.07], ["N", 0.8333, 0.1667, 0.07], ["Ga", 0.0, 0.5, 0.1124], ["Ga", 0.1667, 0.8333, 0.1124], ["Ga", 0.0, 0.0, 0.1124], ["Ga", 0.1667, 0.3333, 0.1124], ["Ga", 0.3333, 0.6667, 0.1124], ["Ga", 0.3333, 0.1667, 0.1124], ["Ga", 0.5, 0.5, 0.1124], ["Ga", 0.6667, 0.8333, 0.1124], ["Ga", 0.5, 0.0, 0.1124], ["Ga", 0.6667, 0.3333, 0.1124], ["Ga", 0.8333, 0.6667, 0.1124], ["Ga", 0.8333, 0.1667, 0.1124], ["N", 0.1667, 0.6667, 0.1262], ["N", 0.3333, 1.0, 0.1262], ["N", 0.1667, 0.1667, 0.1262], ["N", 0.3333, 0.5, 0.1262], ["N", 0.5, 0.8333, 0.1262], ["N", 0.5, 0.3333, 0.1262], ["N", 0.6667, 0.6667, 0.1262], ["N", 0.8333, 1.0, 0.1262], ["N", 0.6667, 0.1667, 0.1262], ["N", 0.8333, 0.5, 0.1262], ["N", 0.0, 0.8333, 0.1262], ["N", 1.0, 0.3333, 0.1262], ["Ga", 0.1667, 0.6667, 0.1686], ["Ga", 0.3333, 1.0, 0.1686], ["Ga", 0.1667, 0.1667, 0.1686], ["Ga", 0.3333, 0.5, 0.1686], ["Ga", 0.5, 0.8333, 0.1686], ["Ga", 0.5, 0.3333, 0.1686], ["Ga", 0.6667, 0.6667, 0.1686], ["Ga", 0.8333, 1.0, 0.1686], ["Ga", 0.6667, 0.1667, 0.1686], ["Ga", 0.8333, 0.5, 0.1686], ["Ga", 0.0, 0.8333, 0.1686], ["Ga", 1.0, 0.3333, 0.1686], ["N", 0.0, 0.5, 0.1824], ["N", 0.1667, 0.8333, 0.1824], ["N", 0.0, 0.0, 0.1824], ["N", 0.1667, 0.3333, 0.1824], ["N", 0.3333, 0.6667, 0.1824], ["N", 0.3333, 0.1667, 0.1824], ["N", 0.5, 0.5, 0.1824], ["N", 0.6667, 0.8333, 0.1824], ["N", 0.5, 0.0, 0.1824], ["N", 0.6667, 0.3333, 0.1824], ["N", 0.8333, 0.6667, 0.1824], ["N", 0.8333, 0.1667, 0.1824], ["Ga", 0.0, 0.5, 0.2248], ["Ga", 0.1667, 0.8333, 0.2248], ["Ga", 0.0, 0.0, 0.2248], ["Ga", 0.1667, 0.3333, 0.2248], ["Ga", 0.3333, 0.6667, 0.2248], ["Ga", 0.3333, 0.1667, 0.2248], ["Ga", 0.5, 0.5, 0.2248], ["Ga", 0.6667, 0.8333, 0.2248], ["Ga", 0.5, 0.0, 0.2248], ["Ga", 0.6667, 0.3333, 0.2248], ["Ga", 0.8333, 0.6667, 0.2248], ["Ga", 0.8333, 0.1667, 0.2248], ["N", 0.1667, 0.6667, 0.2386], ["N", 0.3333, 1.0, 0.2386], ["N", 0.1667, 0.1667, 0.2386], ["N", 0.3333, 0.5, 0.2386], ["N", 0.5, 0.8333, 0.2386], ["N", 0.5, 0.3333, 0.2386], ["N", 0.6667, 0.6667, 0.2386], ["N", 0.8333, 1.0, 0.2386], ["N", 0.6667, 0.1667, 0.2386], ["N", 0.8333, 0.5, 0.2386], ["N", 0.0, 0.8333, 0.2386], ["N", 1.0, 0.3333, 0.2386], ["H", 0.3333, 1.0, 0.2607], ["H", 0.1667, 0.1667, 0.2607], ["H", 0.3333, 0.5, 0.2607], ["H", 0.5, 0.8333, 0.2607], ["H", 0.6667, 0.6667, 0.2607], ["H", 0.6667, 0.1667, 0.2607], ["H", 0.8333, 0.5, 0.2607], ["H", 0.0, 0.8333, 0.2607], ["H", 1.0, 0.3333, 0.2607], ["O", 0.1687, 0.3566, 0.961], ["Hf", 0.4967, 0.8339, 0.9329], ["O", 0.9586, 0.6675, 0.9149], ["O", 0.0411, 0.7598, 0.7506], ["N", 0.5038, 0.5026, 0.6501], ["O", 0.3659, 0.8935, 0.9079], ["O", 0.8277, 0.3181, 0.9121], ["O", 0.6694, 0.8682, 0.9595], ["O", 0.6733, 0.9008, 0.8348], ["O", 0.4836, 0.4469, 0.8518], ["O", 0.4977, 0.2868, 0.7501], ["N", 0.4248, 0.2091, 0.8049], ["Ti", 0.8388, 0.9875, 0.9375], ["Hf", 0.502, 0.3367, 0.9359], ["Ti", 0.8433, 0.5046, 0.939], ["N", 0.9764, 0.9681, 0.864], ["O", 0.3932, 0.3869, 0.9078], ["O", 0.6981, 0.001, 0.9124], ["Hf", 0.3353, 0.2657, 0.8411], ["Hf", 0.6767, 0.1791, 0.6714], ["O", 0.7678, 0.5648, 0.7068], ["Hf", 0.3742, 0.1819, 0.7169], ["N", 0.1801, 0.9765, 0.6997], ["Ti", 0.3152, 0.9904, 0.6658], ["O", 0.8698, 0.1504, 0.9609], ["O", 0.8606, 0.8479, 0.9174], ["Hf", 0.9518, 0.7769, 0.8807], ["Ti", 0.0186, 0.2391, 0.8374], ["Hf", 0.5981, 0.508, 0.7395], ["N", 0.868, 0.8889, 0.6984], ["Ti", 0.8395, 0.0004, 0.6699], ["O", 0.3529, 0.8631, 0.6905], ["Hf", 0.3273, 0.5029, 0.9332], ["O", 0.0654, 0.3893, 0.8161], ["O", 0.4953, 0.6713, 0.9075], ["O", 0.6651, 0.1252, 0.7459], ["O", 0.2958, 0.1025, 0.8648], ["O", 0.1605, 0.8587, 0.9628], ["O", 0.3488, 0.1566, 0.961], ["Ti", 0.7456, 0.1594, 0.891], ["O", 0.4895, 0.4777, 0.7777], ["N", 0.161, 0.8348, 0.6481], ["N", 0.9682, 0.1592, 0.6895], ["N", 0.9186, 0.011, 0.7511], ["Hf", 0.6595, 0.484, 0.6683], ["O", 0.4536, 0.1547, 0.9138], ["O", 0.5086, 0.3855, 0.6993], ["O", 0.5043, 0.003, 0.6458], ["N", 0.5075, 0.1287, 0.6972], ["O", 0.1137, 0.6469, 0.7946], ["Hf", 0.0582, 0.0783, 0.7159], ["Hf", 0.0337, 0.7595, 0.8074], ["O", 0.4587, 0.9727, 0.9593], ["Hf", 0.7514, 0.303, 0.7678], ["O", 0.6537, 0.8501, 0.6459], ["O", 0.7076, 0.7171, 0.7468], ["Hf", 0.5781, 0.5662, 0.8854], ["Ti", 0.3664, 0.2988, 0.778], ["O", 0.666, 0.4852, 0.9111], ["O", 0.0427, 0.5061, 0.6476], ["O", 0.1558, 0.4623, 0.6936], ["Ti", 0.4081, 0.0417, 0.8831], ["Ti", 0.0044, 0.3313, 0.673], ["O", 0.6653, 0.3291, 0.6462], ["Hf", 0.9287, 0.5697, 0.7319], ["O", 0.9055, 0.8429, 0.8035], ["Ti", 0.7532, 0.8794, 0.7329], ["N", 0.9661, 0.4714, 0.9587], ["Hf", 0.6515, 0.0651, 0.8294], ["Hf", 0.1949, 0.6531, 0.676], ["O", 0.6569, 0.988, 0.6907], ["Hf", 0.3432, 0.4383, 0.6808], ["Ti", 0.5199, 0.0008, 0.7253], ["O", 0.8304, 0.6552, 0.6478], ["O", 0.7485, 0.2373, 0.8059], ["Ti", 0.5009, 0.8324, 0.6665], ["O", 0.0514, 0.7473, 0.8482], ["O", 0.8481, 0.3332, 0.6901], ["O", 0.463, 0.4626, 0.9616], ["O", 0.5353, 0.8309, 0.7377], ["N", 0.3593, 0.9853, 0.7468], ["O", 0.9327, 0.0903, 0.8133], ["N", 0.3639, 0.6754, 0.9576], ["Ti", 0.2002, 0.8432, 0.7269], ["O", 0.6718, 0.3693, 0.9607], ["O", 0.3426, 0.7186, 0.6421], ["Ti", 0.992, 0.8285, 0.9415], ["O", 0.7602, 0.4903, 0.7599], ["O", 0.2438, 0.2487, 0.7005], ["O", 0.86, 0.6594, 0.9628], ["O", 0.9647, 0.9603, 0.9636], ["O", 0.4635, 0.972, 0.8101], ["O", 0.1764, 0.954, 0.7985], ["Ti", 0.0994, 0.088, 0.8897], ["Ti", 0.1065, 0.4915, 0.7822], ["N", 0.1425, 0.9597, 0.9125], ["O", 0.9616, 0.9602, 0.6457], ["O", 0.8324, 0.166, 0.6453], ["O", 0.9887, 0.1393, 0.9134], ["O", 0.2182, 0.6784, 0.7259], ["N", 0.5846, 0.1055, 0.8676], ["O", 0.2103, 0.1478, 0.7527], ["O", 0.2078, 0.2426, 0.8049], ["O", 0.159, 0.4525, 0.9102], ["O", 0.4046, 0.6675, 0.6883], ["Hf", 0.0039, 0.3302, 0.9351], ["O", 0.2801, 0.5523, 0.7671], ["Ti", 0.8154, 0.8654, 0.8383], ["Ti", 0.3697, 0.0344, 0.7898], ["Ti", 0.3746, 0.6529, 0.735], ["O", 0.4236, 0.5228, 0.7242], ["O", 0.1603, 0.2511, 0.8616], ["O", 0.8523, 0.1837, 0.8582], ["Ti", 0.3065, 0.9912, 0.9396], ["Hf", 0.9856, 0.8137, 0.6721], ["N", 0.9541, 0.4183, 0.7555], ["Hf", 0.0446, 0.0448, 0.7862], ["N", 0.7586, 0.7069, 0.8612], ["O", 0.3412, 0.143, 0.6466], ["O", 0.1811, 0.3504, 0.6486], ["O", 0.0391, 0.6839, 0.6952]]}, "definitions": "The barrier for holes is the channel's valence edge less the insulator's, and that for electrons is the insulator's conduction edge less the channel's. By our own rule, the glass's valence edge passes over one filled level for every 20 anions, which in oxides usually puts it 0.2 to 0.7 eV under the highest, and with nitrogen can put it further. Its conduction edge passes over up to as many empty levels that are spread over fewer than ten atoms.", "run_times": ["r²SCAN and HSE06 on the channel's crystal (4 atoms): 11 s on 16 vCPUs (Intel Xeon).", "melt, quench and vibrations of the glass with PET-MAD, 6 runs (107 atoms): 1,925 to 3,617 s each on 4 vCPUs (AMD EPYC).", "r²SCAN relaxation of the glass in the DFT code, 6 runs (107 atoms): 217 to 420 s each on 16 vCPUs (AMD EPYC).", "levels of the glass in the DFT code, once with HSE06 and twice with dielectric-dependent PBE0, 6 runs (107 atoms): 442 to 1,060 s each on 16 vCPUs (AMD EPYC, Intel Xeon).", "melt and quench of the insulator on the channel with PET-MAD, 10 runs (289 atoms): 718 to 3,308 s each on 16 vCPUs (AMD EPYC, Intel Xeon).", "r²SCAN relaxation of the stack in the DFT code, 10 runs (379 atoms): 534 to 1,065 s each on 16 vCPUs (AMD EPYC, Intel Xeon)."]}